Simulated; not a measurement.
{"formula": "TiTa5Ru6", "space_group": "Immm", "property": "relaxed structure and formation energy", "method": {"name": "r²SCAN", "program": "dft", "known_error": "On alloys and other crystals with few anions or none in our tests, it missed measured formation enthalpies by 0.05 eV per atom and volumes by 1.5% on average. Its competing phases and elements may have used any of our builds. Put on one zero, their energies agreed within 0.13 meV per atom in nine of ten, but about one magnetic run in fifty ended in another state."}, "notes": ["A learned potential took the relaxation's first steps, and DFT finished it. No distortion of lower symmetry was looked for, except any that an order of spins or orbitals brings, so the crystal may be unstable against one.", "The values with spin–orbit coupling rest on a further run, with no atom moved. All the others leave it out.", "The hull is built from a list of measured and predicted phases of these elements, in the same method. Most of those were relaxed by a learned potential and then loosely by DFT, which in a few left the potential's cell as it was.", "In our tests the cohesive energies of 22 transition metals missed by 0.4 eV per atom on average, and a compound carries its elements' errors in proportion.", "The states at the Fermi level are averaged over about 0.1 eV.", "A label such as Ta1 counts that element's sites, in the structure's order.", "The formation energy is relative to ω-Ti (lower in r²SCAN than its usual form), bcc Ta and hcp Ru.", "Our list of phases has no other structure of this formula, so none was compared."], "structure": {"cell": {"a": 4.322, "b": 6.719, "c": 12.794}, "sites": [["Ti", "2a", 0, 0, 0], ["Ta", "2d", 0.5, 0, 0.5], ["Ta", "4i", 0, 0, 0.3514], ["Ta", "4j", 0.5, 0, 0.1764], ["Ru", "4h", 0, 0.28, 0.5], ["Ru", "8l", 0, 0.232, 0.1671]], "relaxed_in": "r²SCAN", "before_relaxation": {"source": "a calculated one from the Alexandria database", "space_group": "Immm", "cell": {"a": 4.339, "b": 6.781, "c": 12.86}, "sites": [["Ti", "2a", 0, 0, 0], ["Ta", "2d", 0.5, 0, 0.5], ["Ta", "4i", 0, 0, 0.3508], ["Ta", "4j", 0.5, 0, 0.1766], ["Ru", "4h", 0, 0.2795, 0.5], ["Ru", "8l", 0, 0.2325, 0.1669]]}}, "values": {"formation_energy_eV_per_atom": -0.464, "energy_above_hull_meV_per_atom": 34, "cohesive_energy_eV_per_atom": 7.32, "band_gap_eV": 0.0, "states_at_fermi_level_per_eV_per_atom": 0.77, "unenhanced_sommerfeld_coefficient_mJ_per_K2_per_mol_of_atoms": 1.81, "density_g_per_cm3": 13.94, "volume_Å3_per_atom": 15.48, "magnetic_order": "none", "formation_energy_with_spin_orbit_eV_per_atom": -0.471, "band_gap_with_spin_orbit_eV": 0.0, "states_at_fermi_level_with_spin_orbit_per_eV_per_atom": 0.76, "dimensions_of_bonding": 3, "is_polar": false, "nearest_neighbours_Å": {"Ti–Ru": 2.62, "Ta–Ru": 2.67}, "neighbours": {"Ti": "8 Ru (4 at 2.62 and 4 at 2.65 Å) and 6 Ta (4 at 3.12 and 2 at 3.36 Å)", "Ta1": "8 Ru (4 at 2.80 and 4 at 2.87 Å), 4 Ta at 2.88 Å and 2 Ti at 3.36 Å", "Ta2": "8 Ru (2 at 2.68, 4 at 2.82 and 2 at 2.83 Å) and 6 Ta (2 at 2.88, 2 at 3.11 and 2 at 3.38 Å)", "Ta3": "8 Ru (4 at 2.67, 2 at 2.69 and 2 at 2.70 Å), 4 Ta (2 at 3.11 and 2 at 3.38 Å) and 2 Ti at 3.12 Å", "Ru1": "2 Ti at 2.62 Å, 6 Ta (2 at 2.68, 2 at 2.70 and 2 at 2.87 Å) and 5 Ru (1 at 2.96 and 4 at 3.04 Å)", "Ru2": "1 Ti at 2.65 Å, 7 Ta at 2.67 to 2.83 Å and 5 Ru (4 at 3.04 and 1 at 3.12 Å)"}, "lowest_mixture_of_other_formulas": [{"formula": "TaRu", "space_group": "P2/m", "share_of_atoms": 0.8, "formation_energy_eV_per_atom": -0.429, "structure_is_from": "our own calculations"}, {"formula": "Ti5TaRu6", "space_group": "Immm", "share_of_atoms": 0.2, "formation_energy_eV_per_atom": -0.778, "structure_is_from": "Alexandria"}], "energy_above_that_mixture_meV_per_atom": 34}, "notes_on_the_results": {"notes": ["The relaxed crystal is itself among the listed phases, one from Alexandria.", "No lower state came from starting with parallel or opposed spins."]}, "run_times": {"relaxation_and_ground_state": ["The learned potential PET-MAD, first guess at the structure, which DFT may not use (12 atoms): 13 s on 4 vCPUs (AMD EPYC).", "r²SCAN single point, 8 runs (12 atoms): from 18 s (192 k-points, light settings) to 77 s (192 k-points, spin-polarised, light settings) on 4 vCPUs (Intel Xeon), summing to 6.0 min.", "r²SCAN single point, 3 runs (spin-polarised, light settings): from 7 s (12 atoms, 192 k-points) to 16 s (24 atoms, 96 k-points) on 16 vCPUs (AMD EPYC), summing to 37 s.", "r²SCAN relaxation, 2 runs (12 atoms): 19 s (480 k-points, 5 steps) and 20 s (192 k-points, 8 steps) on 16 vCPUs.", "r²SCAN single point with band energies (12 atoms, 243 k-points, bands at 193 k-points): 9 s on 16 vCPUs (AMD EPYC).", "r²SCAN single point with density of states (12 atoms, 135 k-points, 1,080-point k-mesh for the density of states): 16 s on 16 vCPUs (Intel Xeon).", "r²SCAN+SOC single point with density of states (12 atoms, 135 k-points, 1,080-point k-mesh for the density of states): 31 s on 16 vCPUs (AMD EPYC).", "Together these used 60 vCPU-minutes."]}}